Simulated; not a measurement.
{"formula": "VPdSi", "space_group": "Pnma", "property": "magnetocrystalline anisotropy and orbital moments", "method": {"name": "r²SCAN with spin–orbit coupling, in the projected form, by second variation, summed by tetrahedra, without the spins' canting", "program": "dft", "known_error": "On 20 ferromagnetic metals in our tests, given their measured structures and orders, it had the measured easy direction for 16 and the anisotropy constant within a factor of two for 10, but another order can reverse its sign. r²SCAN has no unique form for spins that can tilt. On 60 random magnets with small cells, in the DFT code but with smearing, older PAW data and coarser k-meshes, the spin–orbit part in its multicollinear form, which we trust less, differed from the projected form's by a median of 21%, and had the other sign for 6."}, "notes": ["These values belong to the calculated collinear order, which may well not be the real one, and another order would have others.", "The anisotropy is for 0 K, and includes the dipolar energy. We haven't tested the orbital moments against measurements.", "The remaining notes are on the crystal's structure and ground state.", "r²SCAN can give a metal moments that are too large, or that the real one lacks, and can choose the wrong order.", "r²SCAN's large moments on V made several metals' volumes over 5% too large in our tests."], "values": {"anisotropy_constant_MJ_per_m3": 0.13, "anisotropy_energy_meV_per_magnetic_atom": 0.036, "easy_axis": "b", "hard_axis": "a", "direction_is_clear_of_the_k_point_error": true, "orbital_moments_μB": {"spins along b": {"V": -0.005, "Pd": 0.003}, "spins along c": {"V": -0.007, "Pd": 0.001}}}, "structure": {"cell": {"a": 6.151, "b": 3.821, "c": 7.269}, "sites": [["V", "4c", 0.0294, 0.25, 0.1755], ["Pd", "4c", 0.1489, 0.25, 0.5629], ["Si", "4c", 0.2554, 0.25, 0.8752]], "relaxed_in": "r²SCAN", "starting_structure": "a calculated one from the Alexandria database"}, "ground_state": {"method": "r²SCAN", "program": "dft", "energy_above_hull_meV_per_atom": 56, "magnetic_order": "antiferromagnetic"}, "notes_on_the_results": {"notes": ["In the calculated order, spins are opposed in all of the V–V pairs at 3.21 Å and in all at 3.26 Å. The real crystal's pattern can be another.", "Spin–orbit coupling is added to the collinear state by second variation. In r²SCAN the spin moments within atomic spheres are V ±1.90 μB.", "The easiest direction is b. Spins along c cost 0.0360 meV per magnetic atom more, and along a, the hardest, 0.0932. The barrier between the first two is K = 0.135 MJ/m³, to within about 0.027 from the k-points and how they are summed.", "In meV per magnetic atom, the energy along c less that along b is made of +0.0257 from spin–orbit coupling in second variation with smearing, −0.0022 from removing the smearing and +0.0125 from the dipolar fields between the atoms (without a sample's shape). Half the change in each element's spin–orbit energy is V −0.0285, Pd +0.0511, Si +0.0031. That splits what two elements cause together equally between them, and would add up to the first part if second order were exact.", "Orbital moments are means over a site's atoms, projected on orthogonalised (Löwdin) atomic orbitals, in second variation, and positive where parallel to the atom's spin.", "The dipolar part is summed over the spin density of the run without spin–orbit coupling. It leaves out each atom's field on itself, taking an atom to be all the points that lie nearest to it. With touching spheres as the atoms, it would be +0.0118 meV per magnetic atom, in place of +0.0125.", "In its projected form, r²SCAN sees the spin density only along the direction that is being tested, so a tilt of the spins away from that direction has no exchange field. Symmetry lets the spins cant when they lie along some of these directions. The projected form leaves out the energy of that canting, which can exceed the whole anisotropy, and reverse its sign.", "The finest k-mesh has 2,000 points. The directions' energies are summed on it by tetrahedra, which have no smearing but converge more slowly with the k-mesh. The density, the spin and orbital moments and the elements' shares have a Gaussian smearing of 0.1 eV. The PAW data and the cutoff, of 429 eV, are the defaults of the DFT code."]}, "run_times": {"this_property": ["r²SCAN single point (12 atoms, 250 k-points, spin-polarised): 33 s on 4 vCPUs (Intel Xeon).", "NumPy and SciPy, dipolar sum over the spin density: 6 s on 4 vCPUs (Intel Xeon).", "r²SCAN single point with force-theorem magnetic anisotropy, continued from the converged state (12 atoms, 250 k-points, 2,000-point k-mesh for the non-self-consistent bands, spin-polarised): 5.8 min on 4 vCPUs (Intel Xeon).", "Together these used 26 vCPU-minutes."]}}